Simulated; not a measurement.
{"formula": "MnCu3Al4", "space_group": "P4/mmm", "property": "relaxed structure and formation energy", "method": {"name": "r²SCAN", "program": "dft", "known_error": "On magnetic metals in our tests, it missed measured formation enthalpies by 0.08 eV per atom and volumes by 2% on average. Its competing phases and elements may have used any of our builds. Put on one zero, their energies agreed within 0.13 meV per atom in nine of ten, but about one magnetic run in fifty ended in another state."}, "notes": ["A learned potential took the relaxation's first steps, and DFT finished it. No distortion of lower symmetry was looked for, except any that an order of spins or orbitals brings, so the crystal may be unstable against one.", "The hull is built from a list of measured and predicted phases of these elements, in the same method. Most of those were relaxed by a learned potential and then loosely by DFT, which in a few left the potential's cell as it was.", "In our tests the cohesive energies of 22 transition metals missed by 0.4 eV per atom on average, and a compound carries its elements' errors in proportion.", "The states at the Fermi level are averaged over about 0.1 eV.", "A label such as Cu1 counts that element's sites, in the structure's order.", "The formation energy is relative to antiferromagnetic δ-Mn (lower in r²SCAN than its usual form), fcc Cu and fcc Al.", "Our list of phases has no other structure of this formula, so none was compared.", "r²SCAN can give a metal moments that are too large, or that the real one lacks, and can choose the wrong order."], "caution": "Some of these results are doubtful; see the notes after them.", "values": {"formation_energy_eV_per_atom": -0.229, "energy_above_hull_meV_per_atom": 32, "cohesive_energy_eV_per_atom": 3.89, "band_gap_eV": 0.0, "states_at_fermi_level_per_eV_per_atom": 0.23, "unenhanced_sommerfeld_coefficient_mJ_per_K2_per_mol_of_atoms": 0.53, "density_g_per_cm3": 5.61, "volume_Å3_per_atom": 13.07, "magnetic_order": "antiferromagnetic", "kind_of_order_is_decided_in_this_method": false, "net_moment_μB_per_formula_unit": 0.0, "dimensions_of_bonding": 3, "is_polar": false, "nearest_neighbours_Å": {"Cu–Al": 2.54, "Mn–Al": 2.63}, "neighbours": {"Mn": "8 Al at 2.63 Å and 4 Mn at 2.88 Å", "Cu1": "8 Al at 2.56 Å and 4 Cu at 2.88 Å", "Cu2": "8 Al (4 at 2.54 and 4 at 2.58 Å) and 4 Cu at 2.88 Å", "Al1": "4 Cu at 2.58 Å, 4 Mn at 2.63 Å and 4 Al at 2.88 Å", "Al2": "8 Cu (4 at 2.54 and 4 at 2.56 Å) and 4 Al at 2.88 Å"}, "shortest_distances_of_other_pairs_Å": {"Mn–Cu": 3.24}, "lowest_mixture_of_other_formulas": [{"formula": "CuAl", "space_group": "C2/m", "share_of_atoms": 0.5, "formation_energy_eV_per_atom": -0.238, "structure_is_from": "the Materials Project"}, {"formula": "MnCuAl2", "space_group": "P4/mmm", "share_of_atoms": 0.5, "formation_energy_eV_per_atom": -0.283, "structure_is_from": "the Materials Project"}], "energy_above_that_mixture_meV_per_atom": 32}, "structure": {"cell": {"a": 2.881, "c": 12.599}, "sites": [["Mn", "1a", 0, 0, 0], ["Cu", "1b", 0, 0, 0.5], ["Cu", "2g", 0, 0, 0.2569], ["Al", "2h", 0.5, 0.5, 0.1314], ["Al", "2h", 0.5, 0.5, 0.3775]], "relaxed_in": "r²SCAN", "before_relaxation": {"source": "a calculated one from the Alexandria database", "space_group": "P4/mmm", "cell": {"a": 2.8, "c": 13.653}, "sites": [["Mn", "1a", 0, 0, 0], ["Cu", "1b", 0, 0, 0.5], ["Cu", "2g", 0, 0, 0.2499], ["Al", "2h", 0.5, 0.5, 0.1236], ["Al", "2h", 0.5, 0.5, 0.3733]]}}, "notes_on_the_results": {"notes": ["The magnetic order is undecided, since the lowest states are too close to rank with confidence."]}, "run_times": {"relaxation_and_ground_state": ["The learned potential PET-OMat, first guess at the structure, which DFT may not use (8 atoms): 7 s on 4 vCPUs (AMD EPYC).", "r²SCAN single point, 17 runs (spin-polarised): from 6 s (8 atoms, 98 k-points) to 41 s (8 atoms, 900 k-points) on 4 vCPUs, summing to 4.2 min.", "r²SCAN single point, 7 runs (spin-polarised): from 10 s (16 atoms, 200 k-points, light settings) to 48 s (32 atoms, 108 k-points, light settings) on 16 vCPUs, summing to 3.1 min.", "r²SCAN relaxation, 7 runs (spin-polarised): from 13 s (8 atoms, 507 k-points, 9 steps) to 35 s (16 atoms, 450 k-points, 4 steps) on 16 vCPUs, summing to 2.5 min.", "r²SCAN single point with band energies (16 atoms, 450 k-points, bands at 126 k-points, spin-polarised): 30 s on 16 vCPUs (Intel Xeon).", "Together these used 1.9 vCPU-hours."]}}